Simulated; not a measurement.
{"formula": "YScO3", "space_group": "R-3", "property": "surface energy and band edges", "of": {"face": "(0 0 0 1)", "termination": "Sc, with 3 O at 0.90 Å beneath it as cut"}, "method": {"name": "r²SCAN on a slab, with HSE06 for the band edges that are marked so", "program": "dft", "known_error": "In our tests on ten faces, ionisation energies were on average 0.4 eV off in HSE06 and 0.8 in r²SCAN, and up to 1.1 and 1.7 too low (MgO), and seven faces' affinities 0.3 and 0.4 eV off on average, and up to 0.9 and 1.2; the surface energy is untested."}, "notes": ["The band edges are the crystal's own, and leave out the face's states in the gap.", "The cut breaks 22.6 Sc–O (2.19 Å) bonds per nm², for the two new faces together.", "The slab is bare and stoichiometric. A learned potential (PET-OMat) chose its cut and starting positions, from which r²SCAN relaxed it, with its middle held. A reconstruction may have been missed.", "The remaining notes are on the crystal's structure and ground state.", "The gap in r²SCAN is typically 20 to 30% too narrow, by our tests."], "caution": "Some of these results are doubtful; see the notes after them.", "structure": {"cell": {"a": 5.542, "c": 14.709}, "sites": [["Y", "6c", 0, 0, 0.1376], ["Sc", "6c", 0, 0, 0.3521], ["O", "18f", 0.0211, 0.3056, 0.253]], "relaxed_in": "r²SCAN", "starting_structure": "a calculated one from the Open Quantum Materials Database", "slab": {"atoms": 50, "thickness_A": 24.5, "surface_cell": {"a": 5.54, "b": 5.54, "gamma": 120.0}}}, "values": {"surface_energy_J_per_m2": 1.71, "ionisation_energy_eV": 4.22, "electron_affinity_eV": -0.79, "ionisation_energy_hse06_eV": 4.87, "electron_affinity_hse06_eV": -1.34, "gap_at_face_eV": 3.3, "empty_surface_states_below_conduction_bottom_eV": 1.7, "tensile_surface_stress_averaged_over_directions_N_per_m": -2.6, "outer_atoms_move_out_from_slab_middle_A": {"Sc": -0.42}}, "ground_state": {"method": "r²SCAN", "program": "dft", "energy_above_hull_meV_per_atom": 61, "magnetic_order": "none"}, "notes_on_the_results": {"notes": ["The lowest of the face's empty states lies only 0.92 eV under the vacuum level, and so may reach well outside the face.", "Another cut of this face gives 1.6 J/m².", "The remaining notes are on the crystal's structure and ground state.", "Another structure of this formula, one from the Materials Project in space group Pnma, lies 46 meV per atom below the crystal."]}, "run_times": {"this_property": ["The learned potential PET-OMat, first guess at the structure, which DFT may not use (10 atoms): 11 s on 4 vCPUs (AMD EPYC).", "The learned potential PET-OMat, screening and relaxations of candidate slabs, 3 runs (at most 128 atoms): from 28 s (1 face) to 4.5 min (14 faces) on 16 vCPUs, summing to 6.0 min.", "r²SCAN relaxation in a fixed cell, 8 runs (9 k-points, cell with vacuum): from 10 s (30 atoms, 6 steps) to 23 s (50 atoms, 7 steps) on 16 vCPUs, summing to 2.1 min.", "r²SCAN single point, 6 runs (16 k-points, cell with vacuum): from 10 s to 28 s (both of those: 50 atoms) on 16 vCPUs (AMD EPYC), summing to 94 s.", "r²SCAN single point, 9 runs: from 9 s (10 atoms, 80 k-points) to 20 s (30 atoms, 16 k-points, cell with vacuum) on 4 vCPUs (AMD EPYC), summing to 2.2 min.", "r²SCAN single point with band energies, 4 runs (50 atoms, 16 k-points, cell with vacuum): from 19 s (bands at 14 k-points) to 53 s (bands at 38 k-points) on 16 vCPUs (AMD EPYC), summing to 2.4 min.", "r²SCAN single point with band energies, 2 runs (10 atoms, bands at 1 k-point): 5 s (50 k-points) and 6 s (4×4×4 k-mesh) on 4 vCPUs (AMD EPYC).", "HSE06 single point with band energies (10 atoms, 50 k-points, bands at 3 k-points): 13 s on 16 vCPUs (AMD EPYC).", "HSE06 single point, 4 runs (30 atoms, 9 k-points, cell with vacuum): 25 to 32 s each on 16 vCPUs (AMD EPYC), summing to 1.9 min.", "Together these used 3.9 vCPU-hours.", "These runs were for 4 cuts of its faces together."]}}